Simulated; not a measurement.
{"reaction": "Hf(SiMe3)(NMe2)3 → Hf(NMe2)3 + SiMe3", "what": "Loss of SiMe3 from tris(dimethylamido)(trimethylsilyl)hafnium as a radical, in the gas", "ligands": {"SiMe3": "trimethylsilyl", "NMe2": "dimethylamido"}, "about": "Each species is calculated as one uncharged molecule in vacuum, in its lowest form found, whatever its form in a real solid, liquid or vapour. Molecules are chosen to fill series, and some have never been made.", "series": ["Loss of SiMe3 from M(SiMe3)(NMe2)3 as a radical, in the gas", "Loss of X from Hf(NMe2)3X as a radical, in the gas", "Loss of SiMe3 from Hf(SiMe3)Z3 as a radical, in the gas"], "method": {"program": "The DFT code, in Gaussian basis sets, with all electrons and scalar relativity (X2C).", "structures": "Shapes, conformers and spins were searched with the learned potential OrbMol-v2. The lowest few of each spin were then relaxed in PBE0-D3(BJ), which also gave the harmonic vibrations. That used x2c-TZVPPall on C and H, and the energies' basis on other atoms.", "energies": "Single points on those structures, each with a search for lower electronic states, in x2c-TZVPPall (quadruple zeta from K on) with added diffuse functions, and with no counterpoise correction. Open shells are unrestricted, and so is a singlet where that lowers it. Each species has the spin that is lowest in ωB97M-V, which is the main method. ωB97M(2) is a double hybrid. Its second-order term can fail badly for a partly filled d shell, above all in the first row.", "CCSD(T)": "On restricted Hartree–Fock orbitals, in x2c-TZVPPall, plus MP2's change on going to x2c-QZVPPall with added diffuse functions. Hf to Hg instead have cc-pwCVTZ-PP and cc-pwCVQZ-PP, with core potentials. The valence is correlated, with any shells just under it, and the rest is frozen. It isn't extrapolated to a complete basis.", "thermal_terms": "An ideal gas at 1 bar, of rigid rotors with PBE0-D3(BJ)'s unscaled harmonic vibrations. The entropy of modes under about 100 cm⁻¹ is damped by Grimme's formula. Only one conformer counts, so entropies and free energies of floppy molecules are rough. All the methods share these terms, and the spin–orbit shift.", "charges_and_bond_orders": "Intrinsic charges and spin populations come from the DFT code's own form of intrinsic atomic orbitals, and bond orders are Wiberg–Mayer indices in similar orbitals.", "spin_orbit_coupling": "Its shift is that of self-consistent two-component PBE0, in a triple-zeta basis with spin–orbit core potentials on heavy atoms. A light degenerate radical has its first-order lowering instead, and a free F, Cl or Br atom has its hydride's shift plus that lowering (an atom's from the DFT code's built-in PBE atom)."}, "check_against_measurements": "This reaction counts as unchecked, as the check had too few cases like it. On 30 measured transition metals' bond enthalpies (nearly all to F, Cl or methyl, and none of them to Zr or Hf), ωB97M-V is off by a mean of 18 kJ/mol (4.8%), and passes the marks that were set beforehand.", "check_of_the_search": "Of 139 random reactions that were searched again, with 2.5 times the effort and other random starts, 0 of 263 species and 2 of 32 saddles came out over 4 kJ/mol lower. The largest fall in a barrier was 41 kJ/mol (13%). The reaction enthalpies moved by a mean of 0.1 kJ/mol (0.04%). That leaves out 1 whose repeat hadn't ended.", "products_less_reactants": {"enthalpy_at_298_K_kJ_per_mol": {"ωB97M-V": 293.5, "PBE0-D3(BJ)": 275.3, "r²SCAN-D4": 260.5, "ωB97M(2)": 290.7, "CCSD(T)": 288.5}, "agreement": "The 5 values agree on its sign. They span 33 kJ/mol, or 11% of ωB97M-V's.", "its_parts_kJ_per_mol": {"ωB97M-V electronic energy": 298.6, "spin–orbit shift": 0.4, "PBE0-D3(BJ) zero-point energy": -5.0, "heating to 298 K": -0.5}, "PBE0-D3(BJ)_entropy_at_298_K_J_per_mol_K": 189, "ωB97M-V_Gibbs_energy_at_1_bar_kJ_per_mol": {"298 K": 237, "500 K": 197, "700 K": 157}, "D3(BJ)_dispersion's_part_of_PBE0's_value_kJ_per_mol": 26.1}, "the_broken_bond_in_PBE0-D3(BJ)": {"ligand": "SiMe3", "distances_Å": {"Hf–Si": 2.746}, "bond_order": 0.78, "relaxed_force_constant_N_per_m": 105, "ligand's_intrinsic_charge_e": -0.33, "ligand's_Bader_charge_e": -0.47, "electronic_energy_to_part_the_unrelaxed_fragments_kJ_per_mol": 290, "their_relaxation_afterwards_kJ_per_mol": {"the rest": -3, "the ligand": -7}}, "ceilings_on_the_rate": {"method": "A rough ceiling, as no path was searched: the equilibrium constant, times the rate at which the two products would rejoin if every collision of hard spheres 5 Å across did so, and at most kT/h. A barrier to rejoining, a change of spin or the need to line up makes the real rate lower, perhaps by powers of ten. It's the forward rate alone, in the high-pressure limit, so a small molecule at a reactor's pressure can be far slower, and a surface far faster. The rates aren't checked against measurements, and an error of 10 kJ/mol changes one 8-fold at 300 °C. The methods share their entropies, whose error can be tenfold too, and isn't in the spread.", "200 °C": {"log10_of_the_rate_per_s": {"ωB97M-V": -12.6, "PBE0-D3(BJ)": -10.6, "r²SCAN-D4": -9.0, "ωB97M(2)": -12.3, "CCSD(T)": -12.1}, "spread_across_methods_in_powers_of_ten": 3.6, "in_ωB97M-V": {"set_by": "the products' parting", "ΔH_kJ_per_mol": 291, "log10_of_the_prefactor_of_exp(−ΔH/RT)_per_s": 19.5}}, "300 °C": {"log10_of_the_rate_per_s": {"ωB97M-V": -7.0, "PBE0-D3(BJ)": -5.3, "r²SCAN-D4": -4.0, "ωB97M(2)": -6.7, "CCSD(T)": -6.5}, "spread_across_methods_in_powers_of_ten": 3.0, "in_ωB97M-V": {"set_by": "the products' parting", "ΔH_kJ_per_mol": 289, "log10_of_the_prefactor_of_exp(−ΔH/RT)_per_s": 19.4}}, "400 °C": {"log10_of_the_rate_per_s": {"ωB97M-V": -3.0, "PBE0-D3(BJ)": -1.6, "r²SCAN-D4": -0.4, "ωB97M(2)": -2.8, "CCSD(T)": -2.6}, "spread_across_methods_in_powers_of_ten": 2.6, "in_ωB97M-V": {"set_by": "the products' parting", "ΔH_kJ_per_mol": 288, "log10_of_the_prefactor_of_exp(−ΔH/RT)_per_s": 19.3}}}, "species": [{"species": "Hf(SiMe3)(NMe2)3", "name": "tris(dimethylamido)(trimethylsilyl)hafnium", "formula": "C9H27HfN3Si", "spin": "singlet", "starts_relaxed": {"by the learned potential": 32, "by DFT, until clearly higher": 2}, "in_PBE0-D3(BJ)": {"bonds_to_the_centre": [{"ligand": "SiMe3", "count": 1, "distances_Å": {"Hf–Si": 2.746}, "bond_order": 0.78, "relaxed_force_constant_N_per_m": 105, "ligand's_intrinsic_charge_e": -0.33}, {"ligand": "NMe2", "count": 3, "distances_Å": {"Hf–N": 2.016}, "bond_order": 1.03, "relaxed_force_constant_N_per_m": 318, "ligand's_intrinsic_charge_e": -0.28}], "angles_degrees": {"N–Hf–N": [114], "N–Hf–Si": [104]}, "centre's_charge_e": {"intrinsic": 1.17, "Bader": 2.21}, "dipole_moment_D": 2.67, "highest_filled_level_eV": -5.65, "orbital_gap_eV": 5.3, "zero_point_energy_kJ_per_mol": 931.9, "entropy_at_298_K_J_per_mol_K": 681, "strongest_harmonic_infrared_bands_[cm⁻¹,km/mol]": [[856, 184], [979, 303], [2974, 522], [3016, 218], [3046, 159]], "atoms_Å": "Hf 0.000 0.000 0.000; C -1.602 2.964 -1.957; Si -2.054 1.222 -1.353; C -3.613 1.426 -0.289; C -2.595 0.258 -2.895; H -0.744 2.939 -2.633; H -1.347 3.621 -1.121; H -2.439 3.419 -2.496; H -3.996 0.458 0.046; H -3.411 2.028 0.600; H -4.409 1.921 -0.855; H -3.418 0.767 -3.405; H -1.774 0.155 -3.609; H -2.935 -0.748 -2.635; C 0.967 -1.304 -2.415; N 1.386 -0.339 -1.424; C 2.698 0.188 -1.684; H -0.052 -1.659 -2.213; H 0.951 -0.872 -3.424; H 1.624 -2.185 -2.437; H 2.984 0.909 -0.915; H 2.746 0.696 -2.657; H 3.459 -0.605 -1.693; C -1.840 -1.404 1.765; N -0.838 -1.670 0.757; C -0.673 -3.074 0.496; H -1.971 -0.323 1.912; H -1.574 -1.839 2.738; H -2.823 -1.799 1.477; H -0.370 -3.621 1.400; H 0.095 -3.240 -0.261; H -1.606 -3.533 0.138; C 0.460 1.408 2.821; N 0.547 1.358 1.387; C 1.132 2.552 0.821; H 0.019 0.491 3.215; H -0.156 2.253 3.161; H 1.451 1.524 3.282; H 2.167 2.706 1.158; H 0.557 3.451 1.082; H 1.147 2.502 -0.276"}}, {"species": "Hf(NMe2)3", "name": "tris(dimethylamido)hafnium", "formula": "C6H18HfN3", "spin": "doublet", "⟨S²⟩_in_ωB97M-V": 0.752, "starts_relaxed": {"by the learned potential": 32, "by DFT, until clearly higher": 1}, "in_PBE0-D3(BJ)": {"bonds_to_the_centre": [{"ligand": "NMe2", "count": 3, "distances_Å": {"Hf–N": 2.024}, "bond_order": 1.01, "relaxed_force_constant_N_per_m": 302, "ligand's_intrinsic_charge_e": -0.33}], "angles_degrees": {"N–Hf–N": [120]}, "centre's_charge_e": {"intrinsic": 0.98, "Bader": 1.86}, "centre's_intrinsic_spin_population": 1.04, "dipole_moment_D": 0.32, "highest_filled_level_eV": -4.0, "orbital_gap_eV": 3.04, "zero_point_energy_kJ_per_mol": 639.5, "entropy_at_298_K_J_per_mol_K": 534, "strongest_harmonic_infrared_bands_[cm⁻¹,km/mol]": [[984, 354], [1293, 151], [2971, 678], [3010, 225], [3069, 131]], "atoms_Å": "Hf 0.000 0.000 0.000; C 2.575 1.302 -0.858; N 1.780 0.101 -0.957; C 2.414 -0.897 -1.779; H 2.723 1.781 -1.837; H 3.569 1.097 -0.437; H 2.100 2.036 -0.198; H 3.382 -1.215 -1.366; H 2.600 -0.523 -2.796; H 1.783 -1.784 -1.875; C -2.120 1.656 1.350; N -0.992 1.705 0.450; C -0.739 3.041 -0.024; H -1.969 2.306 2.224; H -3.052 1.972 0.860; H -2.275 0.643 1.735; H 0.094 3.054 -0.732; H -1.612 3.456 -0.546; H -0.493 3.728 0.798; C -0.179 -3.003 0.102; N -0.945 -1.782 0.170; C -2.350 -2.036 0.350; H 0.892 -2.793 0.006; H -0.301 -3.609 1.011; H -0.474 -3.627 -0.754; H -2.553 -2.567 1.292; H -2.920 -1.104 0.363; H -2.756 -2.652 -0.465"}}, {"species": "SiMe3", "name": "trimethylsilyl radical", "formula": "C3H9Si", "smiles": "C[Si](C)C", "spin": "doublet", "⟨S²⟩_in_ωB97M-V": 0.751}], "run_times": ["search over shapes, conformers and spins, with the learned potential OrbMol-v2, 3 runs (13 to 41 atoms): 19 to 399 s each on 4 vCPUs (AMD EPYC).", "PBE0-D3(BJ) relaxations and vibrations, in the DFT code, 2 runs (28 to 41 atoms): 367 to 1,126 s each on 16 vCPUs (AMD EPYC).", "single points in four functionals, with PBE0's charges and bond orders, in the DFT code, 2 runs (28 to 41 atoms): 234 to 412 s each on 16 vCPUs (AMD EPYC).", "PBE0-D3(BJ) relaxations and vibrations, in the DFT code (13 atoms): 36 s on 4 vCPUs (AMD EPYC).", "single points in four functionals, with PBE0's charges and bond orders, in the DFT code (13 atoms): 38 s on 4 vCPUs (AMD EPYC).", "PBE0 single points without and with spin–orbit coupling, in the DFT code (41 atoms): 53 s on 16 vCPUs (AMD EPYC).", "CCSD(T) in a triple-zeta basis, and MP2 in a quadruple-zeta one, in the DFT code (41 atoms): 137 s on one H200.", "PBE0 single points without and with spin–orbit coupling, in the DFT code (28 atoms): 122 s on 8 vCPUs (AMD EPYC).", "CCSD(T) in a triple-zeta basis, and MP2 in a quadruple-zeta one, in the DFT code (28 atoms): 174 s on one H100.", "PBE0 single points without and with spin–orbit coupling, in the DFT code (13 atoms): 22 s on 4 vCPUs (AMD EPYC).", "CCSD(T) in a triple-zeta basis, and MP2 in a quadruple-zeta one, in the DFT code (13 atoms): 49 s on 16 vCPUs (AMD EPYC).", "PBE0-D3(BJ) single points of the two unrelaxed fragments, in the DFT code (28 atoms): 47 s on 16 vCPUs (AMD EPYC)."]}